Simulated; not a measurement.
{"formula": "Hf4IrAs", "space_group": "P4/mcc", "property": "plasma frequency and Fermi velocity", "method": {"name": "r²SCAN", "program": "Our DFT code and BoltzTraP2 26.3.1", "known_error": "In our tests on 28 metals, its plasma frequencies missed the measured ones by 13% in the median and were mostly too high, most of all in the magnets Fe and FeSn, at 1.7 and 2.6 times the measured."}, "notes": ["BoltzTraP2 interpolated the bands from 1440 irreducible k-points. The sums over the Fermi surface are at 300 K, without spin–orbit coupling. The plasma frequency is Drude's, unscreened. All electrons are taken to have one mean free path λ, which isn't calculated. Correlations that make electrons heavier are left out."], "structure": {"cell": {"a": 6.486, "c": 5.556}, "sites": [["Hf", "8m", 0.1559, 0.3336, 0], ["Ir", "2a", 0, 0, 0.25], ["As", "2c", 0.5, 0.5, 0.25]], "relaxed_in": "r²SCAN", "starting_structure": "a calculated one, made by putting other elements into a structure from the Materials Project or the Crystallography Open Database and relaxing it with the learned potential PET-OMat"}, "values": {"plasma_frequency_eV": 2.79, "rms_fermi_velocity_1e5_m_per_s": 2.83, "resistivity_times_mean_free_path_1e-16_ohm_m2": 21.3, "lowest_plasma_frequency_eV": 2.1, "highest_plasma_frequency_eV": 3.8, "resistivity_times_mean_free_path_along_best_axis_1e-16_ohm_m2": 14.1, "resistivity_times_mean_free_path_along_worst_axis_1e-16_ohm_m2": 28.6}, "ground_state": {"method": "r²SCAN", "program": "our DFT code", "energy_above_hull_meV_per_atom": 72, "magnetic_order": "none"}, "repeats": [{"of": "a sum over the Fermi surface", "report": ["Fermi surface at 300 K, on the structure that our DFT code relaxed, by BoltzTraP2 on VASP's bands in r²SCAN without spin–orbit coupling.", "The plasma frequency is 2.10 eV in the ab plane and 3.80 along c, with a root mean square of 2.78. The root-mean-square velocity is 2.83 × 10⁵ m/s. On its own k-mesh and at 300 K, this sum has 0.72 states per eV and atom at the Fermi level.", "With one mean free path for all electrons, the resistivity times that path is 28.8 × 10⁻¹⁶ Ω m² in the ab plane and 14.2 along c, with a harmonic mean of 21.4.", "Each run chooses its own uniform k-mesh, which here has 18,032 points, so part of any difference from another run may be the mesh's."], "run_times": {"this_calculation": ["BoltzTraP2, band interpolation and Boltzmann transport, 5 runs (12 atoms, 8 bands): from 2 s (42 irreducible k-points) to 17 s (1,440 irreducible k-points) on 4 vCPUs, summing to 32 s."]}}], "notes_on_the_results": {"notes": ["The plasma frequency is 2.10 eV in the ab plane and 3.80 along c, with a root mean square of 2.79. On their own k-mesh, these sums have 0.72 states per eV and atom at the Fermi level.", "The resistivity times λ is 28.6 × 10⁻¹⁶ Ω m² in the ab plane and 14.1 along c, with a harmonic mean of 21.3."]}, "run_times": {"this_property": ["Our DFT code, r²SCAN single point with band energies (12 atoms, 180 k-points, bands at 42 k-points): 51 s on 4 vCPUs (Intel Xeon).", "Our DFT code, r²SCAN single point with band energies, 9 runs (12 atoms, 180 k-points): from 15 s (bands at 100 k-points) to 2.1 min (bands at 320 k-points) on 16 vCPUs, summing to 7.5 min.", "BoltzTraP2, band interpolation and Boltzmann transport, 5 runs (12 atoms, 8 bands): from 2 s (42 irreducible k-points) to 14 s (1,440 irreducible k-points) on 4 vCPUs (AMD EPYC), summing to 26 s.", "Together these used 2.1 vCPU-hours."]}}